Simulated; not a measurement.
{"material": "amorphous Si₄₅Al₃₂P₂₃ oxide", "nominal_atomic_percent": {"Al": 10.83, "O": 66.16, "P": 7.78, "Si": 15.23}, "how_its_cells_were_made": "The learned potential PET-MAD-S 1.6 cooled 6 melts of about 98 atoms (starting temperature 4000 to 4500 K) at 89 to 99 K/ps, with its pressure corrected to DFT's, to 45% of their starting temperature, and then to 300 K in a few ps. VASP, in r²SCAN+rVV10 without spin, then relaxed each glass's atoms and volume at 0 K. Springs kept the hot anions from pairing. So fast a quench leaves more disorder than a real glass has, and the composition may really crystallise or unmix.", "cell": "Number 1 of 6. One cell's values scatter about the glass's.", "atoms_in_the_cell": {"Al": 10, "O": 65, "P": 8, "Si": 15}, "structure": {"method": "A learned potential's quench, last relaxed in r²SCAN+rVV10 by our DFT code.", "cubic_cell_side_angstrom": 11.162, "positions_angstrom": {"Al": [[9.66, 5.56, 2.09], [3.47, 0.03, 6.45], [8.44, 4.83, 6.44], [8.88, 9.76, 3.49], [1.02, 5.96, 0.2], [1.71, 10.4, 1.47], [4.44, 6.97, 3.34], [5.9, 2.32, 9.83], [1.09, 7.87, 5.14], [6.52, 7.11, 6.65]], "O": [[3.31, 4.57, 6.41], [3.42, 5.8, 2.56], [4.47, 5.98, 10.58], [2.12, 3.66, 3.14], [10.54, 10.97, 7.01], [3.04, 6.19, 8.43], [6.09, 6.64, 2.95], [9.09, 4.7, 0.72], [3.02, 3.53, 8.76], [9.13, 0.26, 3.19], [2.96, 10.62, 2.67], [1.73, 10.98, 6.35], [0.08, 4.94, 10.38], [6.08, 2.19, 0.4], [10.89, 0.53, 10.12], [5.94, 3.99, 9.45], [9.59, 1.6, 1.04], [7.84, 6.28, 7.52], [7.61, 4.48, 4.92], [6.41, 3.07, 2.95], [2.09, 7.11, 10.69], [5.85, 8.39, 7.48], [7.23, 7.23, 5.08], [4.06, 6.6, 5.03], [8.4, 0.98, 6.17], [10.01, 5.42, 6.2], [8.18, 10.22, 7.79], [5.54, 5.62, 6.73], [0.35, 0.1, 1.95], [1.31, 6.26, 5.65], [6.91, 6.42, 9.88], [4.08, 10.3, 7.75], [0.5, 8.78, 6.53], [9.0, 7.71, 9.32], [9.04, 9.66, 5.24], [3.53, 1.71, 7.1], [1.06, 10.05, 8.59], [6.29, 2.33, 5.67], [4.4, 8.7, 3.28], [0.11, 7.64, 3.71], [10.85, 4.76, 3.0], [8.55, 6.51, 3.04], [2.08, 10.71, 10.97], [8.3, 0.45, 10.14], [2.03, 4.67, 0.89], [2.31, 8.95, 4.52], [6.13, 10.18, 9.41], [0.62, 3.71, 5.24], [4.12, 3.51, 1.72], [4.95, 4.31, 4.63], [1.91, 1.34, 8.99], [4.15, 8.37, 9.53], [6.79, 1.36, 8.31], [8.93, 5.12, 9.27], [10.97, 2.18, 3.28], [4.33, 1.6, 9.51], [10.93, 6.79, 1.37], [1.25, 8.7, 1.71], [6.24, 4.76, 0.81], [9.91, 8.97, 2.21], [9.57, 2.82, 9.98], [8.14, 3.38, 7.32], [0.97, 4.64, 7.61], [4.08, 10.67, 4.88], [7.46, 8.76, 3.15]], "P": [[3.23, 2.01, 8.56], [0.69, 10.17, 7.09], [8.25, 6.49, 9.06], [11.14, 8.1, 2.27], [4.46, 5.3, 5.72], [7.35, 7.29, 3.54], [2.93, 4.43, 2.08], [3.43, 9.75, 3.84]], "Si": [[6.42, 3.51, 4.52], [9.01, 10.68, 6.46], [5.79, 3.34, 1.47], [5.04, 9.29, 8.53], [0.38, 5.05, 6.13], [3.42, 6.97, 9.83], [5.9, 5.25, 10.46], [7.42, 2.06, 6.84], [1.21, 0.05, 9.76], [10.3, 1.01, 2.39], [9.59, 1.34, 10.63], [2.53, 4.81, 7.85], [0.5, 3.57, 3.64], [7.41, 11.02, 8.94], [9.76, 4.36, 10.46]]}}, "density": {"method": "The volume that VASP's r²SCAN+rVV10 gave after the learned potential's quench.", "known_error": "It was 4% from the measured density (root mean square) in 45 oxide glasses and dense films.", "g_per_cm3": 2.36}, "thermal_conductivity": {"method": "Calculated by the harmonic theory of Allen and Feldman, in r²SCAN+rVV10 without spin, by our plane-wave PAW DFT code. That relaxed the cell's atoms again at its volume, to 0.003 eV/Å, and found its force constants by perturbation theory, at 500 eV and Γ. They were interpolated to 4×4×4 wavevectors, with the long-ranged forces of the Born charges. A mode's diffusivity sums its couplings to the others by the heat flux, and we gave that sum's delta function a Gaussian's standard deviation of 1.6 meV, which is four spacings of the lower half of the modes. The modes have Bose–Einstein statistics, and the structure is frozen at every temperature. Anharmonicity, the long free paths of sound waves, any electrons' heat and a film's interfaces are left out.", "known_error": "It usually reads low, and it failed its check on films. For about 55 bulk oxide glasses at room temperature, it gave a median 0.8 of the measured value, and 0.65 to 1.1 for eight in ten. About a quarter of those were measured as diffusivities, which we multiplied by our own heat capacities. For 19 oxide and nitride films the median was 0.8 too, but that range was 0.5 to 1.6, and it predicted the changes between one laboratory's films no better than assuming none. In–Zn and In–Ga–Zn oxides read 0.45 to 0.75, and no oxide of Hf or Zr could be checked. Other temperatures are nearly unchecked, and the cold values can be much lower still, as Si₃N₄'s was at 100 K.", "at_300_k_w_per_m_k": 0.852, "along_x_y_and_z_at_300_k_w_per_m_k": [0.855, 0.822, 0.879], "by_temperature_w_per_m_k": {"100 K": 0.438, "150 K": 0.596, "200 K": 0.707, "250 K": 0.789, "300 K": 0.852, "400 K": 0.94, "500 K": 0.997, "600 K": 1.03}}, "dielectric_response": {"method": "Perturbation theory in r²SCAN+rVV10 by our DFT code, on a shifted 2×2×2 mesh, with the ions' part from the harmonic modes at Γ. One soft mode can dominate that part in a cell.", "known_error": "These weren't themselves checked against measurements. In 356 oxide cells both constants were a median 2% above those of a method in VASP, whose static constant erred by about 25% against measured oxides. That one was 1.6 to 1.8 times too high for five of nine films with much La or Zr, and only 0.4 to 0.6 of the four highest measured constants, those of Nb₂O₅, SrTa₂O₆, LaLuO₃ and a bismuth borate.", "electronic_dielectric_constant": 2.22, "static_dielectric_constant": 4.27, "mean_born_charges_e": {"Al": 2.73, "O": -1.58, "P": 3.43, "Si": 3.22}}, "run_times": ["r²SCAN+rVV10 relaxation, perturbation theory with a field and Allen–Feldman sums in our DFT code (98 atoms): 429 s on 16 vCPUs (AMD EPYC)."]}